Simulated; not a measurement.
{"film": "amorphous In–Ga–Zn oxide (In:Ga:Zn = 1:3:6)", "defect": "one added H", "series": "Added H atoms in amorphous In–Ga–Zn oxide (In:Ga:Zn = 1:3:6), from site to site", "method": "Plane-wave PAW DFT in our DFT code, at the one k-point (¼, ¼, ¼) and at the film's own fixed lattice. r²SCAN found the structures, with the middle of a smooth cutoff at 330 eV in the searches and then at 540 eV. HSE06, DD-PBE0 and HISS are single points at those structures, at 510 eV. DD-PBE0 has 1/ε∞ = 0.288 of exact exchange, by the film's calculated ε∞, and HISS is a double range-separated hybrid. An even number of electrons was relaxed without spin, and then tested for a lower magnetic state in r²SCAN, but in the hybrids only at saddles with a narrow gap. \"HSE06, relaxed\" is no single point, but has each structure converged again in HSE06. At each charge DFT relaxed starting structures about the site, and for a full shell that stayed there a learned potential proposed more. The lowest form at the site was taken, which needn't be the lowest in the cell. Where hops were searched, it then settled, step by step, into any lower minimum that it reaches with its electrons kept, either over less than 0.2 eV or, if that minimum is no hop away, by a way no higher than its lowest hop. Values are for the settled form unless they say otherwise. H was searched throughout one sphere, of radius 3.5 Å about an O, so its forms lie at different places. At +1 it's a hydroxyl. At −1 it was searched as H⁻ on metal, and separately as a hydroxyl beside two electrons that metals trap within 4.2 Å of the H, and a level takes the lower of those in each method unless it says otherwise. That second search mostly began by drawing two metals together as the O between them made way. It had no learned potential, hops or settling, so how fast its form arises is unknown, and charge 0 wasn't started from it. A hop moves an O or H by over 1.5 Å to another site, or changes what an H is bonded to. It keeps any trapped electrons at every minimum and saddle on its way, and in r²SCAN has a barrier back of at least 0.15 eV. Its barrier is r²SCAN's highest saddle over the start, with no zero-point energy or correction for images. Where it has several, those within 0.1 eV of that one were tested too, and some lower ones, as where its prefactor is large. Its rate adds the waiting time over any of them that lengthens the wait by a quarter or more in some method. An untested one may still be the slowest. A rate is along that one way, and counts no time in any minimum but the start. A hop's end may fall further. A single hop may be undone, so these aren't the activation energies of diffusion. Climbing-image nudged elastic bands (NEBs) ran towards the likeliest neighbouring minima. A saddle was sought at each hump, and any that converged was relaxed down both sides, until saddles, or NEBs with no hump, joined the two ends, or a few rounds had run. The lowest hops found are given, with each sort of end in turn. Rates are from harmonic transition-state theory with quantum modes and no thermal expansion, times Skodje and Truhlar's tunnelling factor for a parabolic barrier. A prefactor is one saddle's rate divided by exp(−barrier/kT), so it includes the zero-point energy, which the barrier leaves out. Every method's rate has r²SCAN's prefactor, in which any other mode within 15 cm⁻¹ of zero counts as 15. The modes are the whole cell's, at the lower cutoff. Structures and charges are r²SCAN's. In, Ga and Zn count as bonded to O within 2.65, 2.35 and 2.5 Å, and to H within 2.45, 2.2 and 2.25. A bond to O is broken or made if it passes that by 0.15 Å on both sides. Coordinates are in Å from the O, the vacant site, the H or the middle of two H.", "film's_making": "The film is modelled by 8 cubic, periodic and stoichiometric cells of 154 atoms, with no surface and no hydrogen of their own. A learned potential cooled each from a melt, at 10 K/ps from 1,900 to 700 K, at no pressure. r²SCAN relaxed the cells to zero pressure, though a cube keeps a shear stress of about 1 GPa, and aged them: it put a vacancy (neutral, and +2) or a proton at each O, or a hydride beside each metal atom, relaxed, undid that and relaxed again, and kept any form that was over 0.04 eV lower with no O–O or metal–metal bond. A wider search can still find lower ones. A sputtered or ALD film isn't made so, and its structure may differ.", "known_errors": "At 34 sites r²SCAN's search was repeated with twice the effort and another seed. Of their 50 lowest barriers, 37 stayed within 0.05 eV. The rest moved by a median of 24%, and three several-fold, mostly as the defect began in another form. At the full cutoff and with opposite finite differences, 12 hops' r²SCAN prefactors moved by 0.08 of a decade (root mean square; 20%), but the harmonic approximation itself wasn't tested. Converged again in cells eight times as large, in r²SCAN at the lower cutoff, 61 barriers moved by 0.10 eV (root mean square; 12% of their mean), and most where the defect rearranges the film widely. Nine more had saddles whose filled level lay over r²SCAN's conduction edge or within 0.3 eV of it, and at least four of those ionised. Even with their electrons kept at the defect, the nine fell by 25% on average (17% in HSE06 at those structures), and two by over 75%. At the same structures, 31 r²SCAN barriers differed in VASP by 0.05 eV (root mean square; 6%). Against the RPA at the same structures, 36 barriers of defects with H were on average 12% lower in r²SCAN, and 7 to 8% in HSE06 and DD-PBE0, while HISS's scattered by 12%. For 24 of bare vacancies, the root mean square difference was 5% in HSE06 and DD-PBE0, 10% in r²SCAN and 14% in HISS. ", "lab_check": "We found no measurement of single hops in a film, or of H⁻'s, so only H⁺'s long-range diffusion was tested. For H⁺ in crystalline In₂O₃, HSE06's diffusivity at 450 °C was 6 times the measured one, within our bar of 30 times, but its activation energy was 44% (0.21 eV) too high, which misses our bar of 25%. In amorphous InGaZnO₄, HSE06's diffusivity (a geometric mean of eight cells) was off from four measured ones by a factor of 12 (from the logarithms' root mean square), within the bar of 30, being about 12 times too low at 100 °C and 19 times too high at 400. Its activation energy was 54% (0.44 eV) over the slope through those four, which misses the bar of 25%, and the other methods' were 46 to 68% over. The search was widened after the first comparison, in which HSE06 had a factor of 14 and 61%. The four are from one study, by way of a later paper's figure, of films rich in H whose ratio we took to be 1:1:1, and don't lie on one line: deuterium's slope up to 200 °C is 0.89 eV, and H's from 300 °C is 1.29. In crystalline ZnO, where we set no bar as measured slopes disagree, HSE06's diffusivity at 300 °C was about 85 times two measured ones, which traps may lower. Models of films' anneals and transistors' drift that were built on like calculations have missed their tests against measurements.", "cell": {"atoms": "In7 Ga21 Zn42 O84", "side_Å": 12.38, "film's_density_g/cm³": 5.44}, "site": "cell 2, site 146, an O that was chosen at random, apart from its cell's others", "charges": [{"charge": "+1", "start": {"hydrogen_is": "a hydroxyl", "hydrogen": [{"nearest_O_Å": 0.969, "next_O_Å": 2.17, "between_those_O_Å": 3.07, "nearest_O's_metals": "Ga at 1.89 Å (4 O), Zn at 2.00 Å (4 O)", "Bader_charge_e": 0.58}]}, "search": "19 relaxations at neighbouring places, 33 NEBs and 39 saddles, after pooling with another search in this cell", "hops": [{"hop": "the proton moves to another O", "saddles_on_the_way": 2, "at_the_highest": "H turns on its O", "H_moves_Å": [3.19], "film's_change": {"furthest_move": "O by 1.27 Å", "move_over_0.5_Å": "3 O", "bonds_broken": "3 Zn–O", "bonds_made": "1 Zn–O"}, "saddle": {"its_unstable_mode_moves_most": "H", "hydrogen": [{"nearest_O_Å": 0.968, "next_O_Å": 2.33, "between_those_O_Å": 3.28, "nearest_O's_metals": "Ga at 1.85 Å (4 O), Ga at 1.94 Å (4 O)", "Bader_charge_e": 0.59}], "atoms_within_3.5_Å_of_the_moving_H_xyz": "H 0.00 0.00 0.00; O 0.50 0.63 0.54; Ga 0.05 2.31 -0.08; O -1.43 -1.09 -1.49; O 1.53 -1.78 0.23; Ga 1.93 -0.40 1.34; In -0.45 -2.46 -0.20; O -0.80 -1.85 1.73; O -1.72 2.49 -0.53; O -2.96 0.09 0.99; O 0.92 -1.04 -2.87; Ga -2.09 -0.70 2.36; Ga -0.76 -0.53 -3.16; O 1.06 3.03 -1.35", "imaginary_wavenumber_cm⁻¹": 201}, "end": {"hydrogen_is": "a hydroxyl", "hydrogen": [{"nearest_O_Å": 1.019, "next_O_Å": 1.59, "between_those_O_Å": 2.61, "nearest_O's_metals": "Ga at 1.84 Å (4 O), Ga at 1.91 Å (4 O)", "Bader_charge_e": 0.64}]}, "end_over_the_start_eV": {"r²SCAN": 0.47, "HSE06": 0.47, "DD-PBE0": 0.48, "HISS": 0.45, "HSE06, relaxed": 0.47}, "barrier_eV": {"r²SCAN": 0.73, "HSE06": 0.73, "DD-PBE0": 0.73, "HISS": 0.68, "HSE06, relaxed": 0.73}, "barrier's_range_across_methods": {"eV": 0.05, "percent_of_their_mean": 8}, "zero-point_change_eV": -0.01, "other_saddles_that_slow_it": [{"over_r²SCAN's_highest_eV": {"r²SCAN": -0.03, "HSE06": -0.03, "DD-PBE0": -0.03, "HISS": -0.02}, "imaginary_wavenumber_cm⁻¹": 114, "zero-point_change_eV": 0.0, "prefactor_THz": {"100 °C": 5.2, "250 °C": 5.2, "400 °C": 5.2}}], "rates": {"100 °C": {"prefactor_THz": 8.3, "log10_of_the_rate_per_second": {"r²SCAN": 2.8, "HSE06": 2.8, "DD-PBE0": 2.8, "HISS": 3.5, "HSE06, relaxed": 2.8}, "range_in_decades": 0.7, "H's_rate_over_D's": 1.3}, "250 °C": {"prefactor_THz": 8.9, "log10_of_the_rate_per_second": {"r²SCAN": 5.6, "HSE06": 5.6, "DD-PBE0": 5.6, "HISS": 6.1, "HSE06, relaxed": 5.6}, "range_in_decades": 0.5, "H's_rate_over_D's": 1.2}, "400 °C": {"prefactor_THz": 9.2, "log10_of_the_rate_per_second": {"r²SCAN": 7.2, "HSE06": 7.2, "DD-PBE0": 7.2, "HISS": 7.5, "HSE06, relaxed": 7.2}, "range_in_decades": 0.4, "H's_rate_over_D's": 1.2}}, "notes": ["Its rates, and H's over D's (in r²SCAN), count the other saddle given too, while the barrier and the prefactor beside them are those of r²SCAN's highest alone. A height over it is from single points at both saddles, as the search left them, with spin tested only at a narrow gap. Relaxed HSE06 takes HSE06's."]}, {"hop": "the proton moves to another O", "saddles_on_the_way": 2, "H_moves_Å": [4.21], "film's_change": {"furthest_move": "Zn by 1.22 Å", "move_over_0.5_Å": "1 Zn", "bonds_broken": "2 Zn–O", "bonds_made": "3 Zn–O"}, "saddle": {"its_unstable_mode_moves_most": "H", "hydrogen": [{"nearest_O_Å": 1.156, "next_O_Å": 1.31, "between_those_O_Å": 2.42, "nearest_O's_metals": "Zn at 1.95 Å (4 O), Zn at 1.96 Å (4 O), Zn at 1.99 Å (5 O)", "Bader_charge_e": 0.61}], "atoms_within_3.5_Å_of_the_moving_H_xyz": "H 0.00 0.00 0.00; O -1.00 -0.55 -0.19; O 1.19 0.47 -0.29; Zn -0.84 0.57 -1.79; Zn 0.12 -2.15 -0.31; O 1.17 -1.63 1.35; Ga 2.45 -0.43 0.65; O -0.45 2.34 -1.13; Zn -0.31 2.60 0.81; O -0.11 1.28 2.47; Zn 0.17 -0.66 2.73; Zn 1.52 2.19 -1.11; O 0.45 -1.88 -2.29; Zn -2.87 -0.96 0.34", "imaginary_wavenumber_cm⁻¹": 876}, "end": {"hydrogen_is": "a hydroxyl", "hydrogen": [{"nearest_O_Å": 0.97, "next_O_Å": 2.29, "between_those_O_Å": 2.86, "nearest_O's_metals": "Zn at 1.99 Å (4 O), Zn at 2.00 Å (5 O), Zn at 2.01 Å (5 O)", "Bader_charge_e": 0.58}]}, "end_over_the_start_eV": {"r²SCAN": 0.17, "HSE06": 0.22, "DD-PBE0": 0.22, "HISS": 0.22, "HSE06, relaxed": 0.22}, "barrier_eV": {"r²SCAN": 0.87, "HSE06": 0.91, "DD-PBE0": 0.93, "HISS": 0.98, "HSE06, relaxed": 0.91}, "barrier's_range_across_methods": {"eV": 0.11, "percent_of_their_mean": 12}, "zero-point_change_eV": -0.12, "rates": {"100 °C": {"prefactor_THz": 560.0, "log10_of_the_rate_per_second": {"r²SCAN": 3.0, "HSE06": 2.5, "DD-PBE0": 2.1, "HISS": 1.5, "HSE06, relaxed": 2.4}, "range_in_decades": 1.5, "H's_rate_over_D's": 4.7}, "250 °C": {"prefactor_THz": 160.0, "log10_of_the_rate_per_second": {"r²SCAN": 5.8, "HSE06": 5.4, "DD-PBE0": 5.2, "HISS": 4.7, "HSE06, relaxed": 5.4}, "range_in_decades": 1.1, "H's_rate_over_D's": 3.0}, "400 °C": {"prefactor_THz": 85.0, "log10_of_the_rate_per_second": {"r²SCAN": 7.4, "HSE06": 7.1, "DD-PBE0": 6.9, "HISS": 6.6, "HSE06, relaxed": 7.1}, "range_in_decades": 0.8, "H's_rate_over_D's": 2.4}}}, {"hop": "the proton moves to another O", "saddles_on_the_way": 2, "H_moves_Å": [2.67], "film's_change": {"furthest_move": "Ga by 1.06 Å", "move_over_0.5_Å": "1 Ga", "bonds_broken": "1 Ga–O and 1 Zn–O", "bonds_made": "1 Ga–O"}, "saddle": {"its_unstable_mode_moves_most": "H", "hydrogen": [{"nearest_O_Å": 1.119, "next_O_Å": 1.34, "between_those_O_Å": 2.45, "nearest_O's_metals": "Ga at 1.83 Å (4 O), Zn at 1.94 Å (4 O)", "Bader_charge_e": 0.62}], "atoms_within_3.5_Å_of_the_moving_H_xyz": "H 0.00 0.00 0.00; O 0.41 0.70 -0.77; O -0.23 -1.00 0.87; Ga 2.07 0.42 -0.04; Zn -1.27 -1.86 -0.56; Zn -1.88 -0.31 1.71; O -2.56 -0.43 -0.27; O 2.46 -1.31 -0.33; Zn -2.13 0.78 -1.68; Zn 0.11 2.57 -1.20; O 1.94 1.41 1.53; Zn 0.95 -2.25 1.72; O -0.91 -1.53 -2.49; O -1.49 1.69 2.17; O -1.81 2.61 -1.16; Zn 0.35 1.74 2.90", "imaginary_wavenumber_cm⁻¹": 342}, "end": {"hydrogen_is": "a hydroxyl", "hydrogen": [{"nearest_O_Å": 0.992, "next_O_Å": 1.71, "between_those_O_Å": 2.69, "nearest_O's_metals": "Zn at 1.95 Å (4 O), Zn at 2.04 Å (5 O), Zn at 2.05 Å (4 O)", "Bader_charge_e": 0.6}]}, "end_over_the_start_eV": {"r²SCAN": 0.79, "HSE06": 0.79, "DD-PBE0": 0.8, "HISS": 0.81, "HSE06, relaxed": 0.79}, "barrier_eV": {"r²SCAN": 1.04, "HSE06": 1.07, "DD-PBE0": 1.1, "HISS": 1.15, "HSE06, relaxed": 1.07}, "barrier's_range_across_methods": {"eV": 0.1, "percent_of_their_mean": 9}, "zero-point_change_eV": -0.1, "rates": {"100 °C": {"prefactor_THz": 110.0, "log10_of_the_rate_per_second": {"r²SCAN": 0.0, "HSE06": -0.4, "DD-PBE0": -0.8, "HISS": -1.4, "HSE06, relaxed": -0.4}, "range_in_decades": 1.4, "H's_rate_over_D's": 2.9}, "250 °C": {"prefactor_THz": 49.0, "log10_of_the_rate_per_second": {"r²SCAN": 3.6, "HSE06": 3.4, "DD-PBE0": 3.1, "HISS": 2.7, "HSE06, relaxed": 3.4}, "range_in_decades": 1.0, "H's_rate_over_D's": 2.2}, "400 °C": {"prefactor_THz": 30.0, "log10_of_the_rate_per_second": {"r²SCAN": 5.7, "HSE06": 5.5, "DD-PBE0": 5.3, "HISS": 4.9, "HSE06, relaxed": 5.5}, "range_in_decades": 0.8, "H's_rate_over_D's": 1.9}}}, {"hop": "the proton moves to another O", "saddles_on_the_way": 1, "H_moves_Å": [3.12], "film's_change": {"furthest_move": "O by 1.01 Å", "move_over_0.5_Å": "3 O and 1 Zn", "bonds_broken": "3 Zn–O", "bonds_made": "3 Zn–O"}, "saddle": {"its_unstable_mode_moves_most": "Zn", "hydrogen": [{"nearest_O_Å": 1.026, "next_O_Å": 1.57, "between_those_O_Å": 2.51, "nearest_O's_metals": "Ga at 1.86 Å (4 O), Zn at 1.99 Å (5 O), Zn at 2.20 Å (4 O)", "Bader_charge_e": 0.62}], "atoms_within_3.5_Å_of_the_moving_H_xyz": "H 0.00 0.00 0.00; O -0.92 0.45 -0.12; O 0.91 -1.27 -0.03; Zn -1.46 -1.45 -0.37; Ga -0.57 1.73 -1.42; Zn -1.64 0.20 1.95; O 1.25 1.71 -1.45; O -1.20 -1.63 1.65; Ga 0.65 -2.11 1.58; In 2.64 1.06 -0.07; O 1.93 0.94 1.89; O -0.22 2.90 1.23; Zn 2.12 -2.07 -1.29; Ga 0.70 2.11 2.56", "imaginary_wavenumber_cm⁻¹": 96}, "end": {"hydrogen_is": "a hydroxyl", "hydrogen": [{"nearest_O_Å": 1.055, "next_O_Å": 1.46, "between_those_O_Å": 2.52, "nearest_O's_metals": "Ga at 1.86 Å (4 O), Zn at 1.94 Å (5 O), Zn at 2.23 Å (4 O)", "Bader_charge_e": 0.63}]}, "end_over_the_start_eV": {"r²SCAN": 0.86, "HSE06": 0.94, "DD-PBE0": 0.97, "HISS": 1.06}, "barrier_eV": {"r²SCAN": 1.12, "HSE06": 1.19, "DD-PBE0": 1.23, "HISS": 1.34, "HSE06, relaxed": 1.19}, "barrier's_range_across_methods": {"eV": 0.22, "percent_of_their_mean": 18}, "zero-point_change_eV": -0.05, "rates": {"100 °C": {"prefactor_THz": 56.0, "log10_of_the_rate_per_second": {"r²SCAN": -1.3, "HSE06": -2.3, "DD-PBE0": -2.9, "HISS": -4.3, "HSE06, relaxed": -2.3}, "range_in_decades": 3.0, "H's_rate_over_D's": 1.3}, "250 °C": {"prefactor_THz": 39.0, "log10_of_the_rate_per_second": {"r²SCAN": 2.8, "HSE06": 2.1, "DD-PBE0": 1.7, "HISS": 0.7, "HSE06, relaxed": 2.2}, "range_in_decades": 2.2, "H's_rate_over_D's": 1.3}, "400 °C": {"prefactor_THz": 32.0, "log10_of_the_rate_per_second": {"r²SCAN": 5.1, "HSE06": 4.6, "DD-PBE0": 4.3, "HISS": 3.5, "HSE06, relaxed": 4.6}, "range_in_decades": 1.7, "H's_rate_over_D's": 1.2}}, "notes": ["At the end, relaxing in HSE06 led to another structure, with a move of 1.0 Å, so that has no value."]}]}, {"charge": "−1", "start": {"hydrogen_is": "H on metal", "hydrogen": [{"nearest_O_Å": 2.424, "its_metals": "Zn at 1.63 Å (4 O), Zn at 1.71 Å (4 O)", "Bader_charge_e": -0.47}]}, "search": "22 relaxations at neighbouring places, 14 NEBs and 21 saddles", "ionising": "It can give electrons to the conduction band, as it becomes a hydroxyl. In r²SCAN the lowest such way found has its top 1.29 eV over the start. That is only an upper bound, and has no rate, since the band lies well over its true edge at this k-point.", "hops": [{"hop": "H moves among the metals", "saddles_on_the_way": 1, "H_moves_Å": [3.25], "film's_change": {"furthest_move": "Zn by 0.62 Å", "move_over_0.5_Å": "1 Zn"}, "saddle": {"its_unstable_mode_moves_most": "H", "hydrogen": [{"nearest_O_Å": 2.381, "its_metals": "Zn at 1.74 Å (3 O), Zn at 2.01 Å (3 O)", "Bader_charge_e": -0.44}], "atoms_within_3.5_Å_of_the_moving_H_xyz": "H 0.00 0.00 0.00; Zn -0.44 0.92 1.41; Zn -0.82 -1.78 0.45; Zn 0.48 1.80 -1.37; O 2.12 0.51 -0.94; O -1.66 -0.56 1.65; Zn -1.49 -0.73 -2.08; O -1.29 1.23 -2.01; Zn 2.54 0.03 0.94; O 1.44 0.89 2.35; O -1.89 -2.34 -1.07; O 0.16 -1.56 -2.89; In 2.17 -1.07 -2.31; O 2.59 -1.84 1.30; O -0.89 2.65 2.06", "imaginary_wavenumber_cm⁻¹": 237}, "end": {"hydrogen_is": "H on metal", "hydrogen": [{"nearest_O_Å": 2.361, "its_metals": "Zn at 1.64 Å (3 O), In at 2.08 Å (4 O)", "Bader_charge_e": -0.42}]}, "end_over_the_start_eV": {"r²SCAN": 0.09, "HSE06": 0.15, "DD-PBE0": 0.16, "HISS": 0.21, "HSE06, relaxed": 0.15}, "barrier_eV": {"r²SCAN": 0.52, "HSE06": 0.55, "DD-PBE0": 0.56, "HISS": 0.6, "HSE06, relaxed": 0.55}, "barrier's_range_across_methods": {"eV": 0.08, "percent_of_their_mean": 14}, "zero-point_change_eV": -0.06, "rates": {"100 °C": {"prefactor_THz": 17.0, "log10_of_the_rate_per_second": {"r²SCAN": 6.1, "HSE06": 5.8, "DD-PBE0": 5.6, "HISS": 5.1, "HSE06, relaxed": 5.7}, "range_in_decades": 1.0, "H's_rate_over_D's": 1.9}, "250 °C": {"prefactor_THz": 11.0, "log10_of_the_rate_per_second": {"r²SCAN": 8.0, "HSE06": 7.7, "DD-PBE0": 7.6, "HISS": 7.2, "HSE06, relaxed": 7.7}, "range_in_decades": 0.7, "H's_rate_over_D's": 1.6}, "400 °C": {"prefactor_THz": 8.5, "log10_of_the_rate_per_second": {"r²SCAN": 9.0, "HSE06": 8.8, "DD-PBE0": 8.7, "HISS": 8.4, "HSE06, relaxed": 8.8}, "range_in_decades": 0.6, "H's_rate_over_D's": 1.4}}}, {"hop": "from H on metal to a hydroxyl", "saddles_on_the_way": 1, "H_moves_Å": [1.88], "film's_change": {"furthest_move": "Zn by 0.65 Å", "move_over_0.5_Å": "1 Zn", "bonds_broken": "2 Zn–O", "bonds_made": "1 Zn–O"}, "saddle": {"its_unstable_mode_moves_most": "H", "hydrogen": [{"nearest_O_Å": 1.321, "next_O_Å": 2.69, "between_those_O_Å": 2.97, "nearest_O's_metals": "Zn at 2.00 Å (4 O), In at 2.07 Å (5 O), Zn at 2.07 Å (5 O)", "its_metals": "Zn at 1.79 Å (3 O), Zn at 2.01 Å (3 O)", "Bader_charge_e": 0.05}], "atoms_within_3.5_Å_of_the_moving_H_xyz": "H 0.00 0.00 0.00; O 1.14 -0.58 -0.35; Zn -0.97 1.30 -0.76; Zn -1.33 0.32 1.47; Zn 1.59 -0.90 1.57; Zn 2.40 1.07 -0.40; O 0.76 2.17 -1.39; O 0.30 0.02 2.78; In 1.00 -1.98 -1.87; O -2.62 -1.05 0.86; O -2.58 0.58 -1.63; O 2.80 0.67 1.57; Zn -2.62 -1.43 -1.39; O -1.05 -2.33 -2.37", "imaginary_wavenumber_cm⁻¹": 1247}, "end": {"hydrogen_is": "a hydroxyl", "hydrogen": [{"nearest_O_Å": 1.013, "next_O_Å": 2.7, "between_those_O_Å": 3.01, "nearest_O's_metals": "Zn at 2.06 Å (4 O), In at 2.11 Å (5 O), Zn at 2.16 Å (5 O)", "Bader_charge_e": 0.45}], "trapped_electrons": {"of_the_highest_filled_level": "Zn with 3 O has 15% (and gains 0.49 e), Zn with 3 O has 14% (and gains 0.36 e)", "closest_of_those_metals": "Zn–Zn at 2.46 Å, against 3.54 in the perfect film"}}, "end_over_the_start_eV": {"r²SCAN": 0.57, "HSE06": 0.65, "DD-PBE0": 0.73, "HISS": 0.9, "HSE06, relaxed": 0.63}, "barrier_eV": {"r²SCAN": 0.8, "HSE06": 0.9, "DD-PBE0": 0.96, "HISS": 1.1, "HSE06, relaxed": 0.9}, "barrier's_range_across_methods": {"eV": 0.3, "percent_of_their_mean": 32}, "zero-point_change_eV": -0.08, "rates": {"100 °C": {"prefactor_THz": 170.0, "log10_of_the_rate_per_second": {"HSE06": 2.0, "DD-PBE0": 1.2, "HISS": -0.7, "HSE06, relaxed": 2.1}, "range_in_decades": 2.8, "H's_rate_over_D's": 3.6}, "250 °C": {"prefactor_THz": 61.0, "log10_of_the_rate_per_second": {"HSE06": 5.1, "DD-PBE0": 4.5, "HISS": 3.1, "HSE06, relaxed": 5.1}, "range_in_decades": 2.0, "H's_rate_over_D's": 2.3}, "400 °C": {"prefactor_THz": 39.0, "log10_of_the_rate_per_second": {"HSE06": 6.8, "DD-PBE0": 6.4, "HISS": 5.3, "HSE06, relaxed": 6.9}, "range_in_decades": 1.5, "H's_rate_over_D's": 1.9}}, "notes": ["At the saddle, in r²SCAN, the highest filled level lies over the conduction edge or within 0.3 eV of it, so in a larger cell the band may take its electrons.", "At the end, in r²SCAN and HSE06, the highest filled level lies over the conduction edge or within 0.3 eV of it, so in a larger cell the band may take its electrons."]}]}], "note_on_the_runs": "A run of rough relaxations has up to four, with the time of all and the steps of the longest.", "run_times": ["rough r²SCAN relaxations of a search, in our DFT code, 11 runs (155 atoms): 71 to 317 s each on 8 vCPUs (AMD EPYC, Intel Xeon).", "rough r²SCAN bands, with their saddles and descents, in our DFT code, 47 runs (155 atoms): 78 to 1,526 s each on 8 vCPUs (AMD EPYC, Intel Xeon).", "a rough r²SCAN saddle and its descents, in our DFT code (155 atoms): 296 s on 4 vCPUs (AMD EPYC).", "r²SCAN saddle search and single point, in our DFT code, 7 runs (155 atoms): 166 to 324 s each on 8 vCPUs (AMD EPYC, AMD EPYC 9755, Intel Xeon).", "single points in HSE06, DD-PBE0, HISS, with the search for lower states, in our DFT code, 3 runs (155 atoms): 36 to 37 s each on one H100.", "HSE06 saddle search and single point, in our DFT code (155 atoms): 30 s on one H100.", "r²SCAN relaxation and single point, in our DFT code, 6 runs (155 atoms): 133 to 494 s each on 8 vCPUs (AMD EPYC, Intel Xeon).", "HSE06 relaxation and single point, in our DFT code (155 atoms): 21 s on one H100.", "the whole cell's rough r²SCAN force constants, by finite differences, in our DFT code, 7 runs (155 atoms): 131 to 156 s each on one H200.", "the whole cell's rough r²SCAN force constants, by finite differences, in our DFT code, 2 runs (155 atoms): 142 to 167 s each on one H100.", "single points in HSE06, DD-PBE0, HISS, with the search for lower states, in our DFT code, 9 runs (155 atoms): 34 to 83 s each on one H200.", "HSE06 saddle search and single point, in our DFT code, 5 runs (155 atoms): 21 to 29 s each on one H200.", "HSE06 relaxation and single point, in our DFT code, 5 runs (155 atoms): 18 to 23 s each on one H200.", "single points in r²SCAN, HSE06, DD-PBE0, HISS, with the search for lower states, in our DFT code, 2 runs (155 atoms): 41 to 43 s each on one H100."]}